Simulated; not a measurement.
{"formula": "ZnP2S6", "space_group": "C2/c", "property": "phonon spectrum", "method": {"name": "harmonic phonons by finite displacements in r²SCAN", "program": "The DFT code for the forces and phonopy 4.13 for the interpolation, with our own scripts for the force constants and sums", "known_error": "In our tests of r²SCAN on insulators without moments, the highest optical frequency at Γ, without any longitudinal shift, was typically 1.3% from the measured one (91 crystals) and the entropy at 298 K 1.2% (62), with nine in ten within about 6 and 4%, but one soft polar mode was 30% too low."}, "notes": ["The force constants are from frozen waves at 6 distinct wavevectors, on a superlattice that is at least 11 Å across.", "The LO–TO splitting is from Born charges and ε∞ found by perturbation theory with r²SCAN.", "The optical frequencies at Γ are without the shift of the longitudinal modes.", "The sums over the modes are given whether or not the crystal survives to each temperature, and leave out anharmonicity and thermal expansion.", "An instability between the calculated wavevectors could be missed, as could a weak one to a uniform strain.", "The Debye temperature is that of a Debye spectrum with the same mean frequency, and can lie far from the usual one, which rests on the sound waves.", "The dispersion's lines are in the reciprocal axes of the conventional cell, and run from Γ up to the wave that doubles the primitive cell. A point with * is interpolated, which is least sure for the lowest branches, and can make a real mode imaginary. At ζ = 0 the longitudinal modes have their shift for that direction.", "Wavevectors q are in the reciprocal axes of the conventional cell.", "The remaining notes are on the crystal's structure and ground state.", "The gap in r²SCAN is typically 20 to 30% too narrow, by our tests."], "structure": {"cell": {"a": 12.508, "b": 12.54, "c": 5.671, "beta": 116.63}, "sites": [["Zn", "4e", 0, 0.2132, 0.25], ["P", "8f", 0.219, 0.4152, 0.3005], ["S", "8f", 0.1067, 0.0864, 0.5923], ["S", "8f", 0.1299, 0.2854, 0.1034], ["S", "8f", 0.1515, 0.44, 0.5793]], "relaxed_in": "r²SCAN", "starting_structure": "a calculated one from the Alexandria database"}, "values": {"has_imaginary_modes": false, "highest_frequency_cm-1": 669, "optical_frequencies_at_gamma_cm-1": [65, 66, 69, 79, 80, 82, 89, 96, 100, 101, 105, 110, 115, 150, 158, 160, 160, 161, 165, 180, 205, 207, 208, 216, 218, 238, 248, 279, 281, 286, 287, 296, 309, 318, 331, 377, 380, 386, 392, 393, 396, 470, 473, 508, 509, 567, 568, 603, 622, 634, 643], "highest_longitudinal_frequency_at_gamma_cm-1": 667, "frequencies_at_zone_boundary_cm-1": {"q = (1/2, 1/2, 0)": [43, 44, 49, 49, 76, 76, 79, 82, 90, 91, 92, 96, 96, 108, 111, 114, 140, 152, 153, 161, 163, 173, 195, 196, 206, 211, 216, 219, 239, 245, 277, 280, 285, 286, 296, 315, 320, 332, 378, 378, 390, 390, 393, 396, 472, 473, 517, 521, 569, 571, 610, 615, 644, 656], "q = (1/2, 1/2, 1/2)": [50, 64, 66, 71, 74, 78, 82, 83, 86, 91, 104, 108, 111, 113, 131, 136, 139, 144, 158, 162, 169, 169, 183, 193, 194, 199, 221, 224, 226, 230, 280, 284, 288, 289, 292, 294, 315, 316, 389, 390, 394, 395, 432, 433, 434, 446, 544, 551, 553, 554, 610, 618, 625, 641], "q = (1, 0, 1/2)": [56, 56, 65, 65, 77, 77, 84, 84, 92, 92, 102, 102, 111, 111, 131, 131, 141, 141, 161, 161, 169, 169, 188, 188, 195, 195, 223, 223, 233, 233, 284, 284, 288, 288, 292, 292, 316, 316, 390, 390, 394, 394, 431, 431, 439, 439, 552, 552, 552, 552, 616, 616, 632, 632], "q = (0, 0, 1/2)": [56, 56, 65, 65, 76, 76, 84, 84, 95, 95, 103, 103, 115, 115, 132, 132, 141, 141, 164, 164, 166, 166, 188, 188, 199, 199, 218, 218, 228, 228, 284, 284, 287, 287, 294, 294, 316, 316, 390, 390, 394, 394, 433, 433, 441, 441, 543, 543, 554, 554, 618, 618, 633, 633], "q = (1, 0, 0)": [56, 60, 64, 66, 67, 76, 77, 81, 83, 87, 91, 101, 103, 108, 109, 111, 147, 151, 158, 159, 160, 163, 189, 204, 204, 215, 217, 219, 238, 240, 277, 277, 283, 291, 292, 317, 319, 334, 377, 379, 390, 390, 392, 397, 471, 472, 512, 548, 565, 579, 602, 609, 617, 669]}, "dispersion_cm-1": {"(ζ, 0, 0)": {"ζ = 0": [0, 0, 0, 65, 66, 69, 79, 82, 83, 89, 100, 100, 105, 110, 110, 115, 150, 160, 160, 161, 162, 165, 180, 207, 208, 208, 217, 218, 238, 248, 279, 282, 286, 287, 296, 314, 318, 331, 377, 380, 386, 392, 393, 396, 470, 473, 508, 509, 567, 570, 603, 634, 643, 667], "ζ = 1/2*": [31, 46, 62, 62, 68, 70, 76, 82, 83, 89, 93, 98, 103, 107, 113, 117, 142, 151, 154, 161, 162, 173, 192, 197, 206, 212, 216, 220, 238, 245, 277, 281, 285, 288, 295, 317, 317, 333, 378, 378, 389, 392, 392, 397, 471, 473, 512, 524, 566, 574, 606, 627, 627, 668], "ζ = 1": [56, 60, 64, 66, 67, 76, 77, 81, 83, 87, 91, 101, 103, 108, 109, 111, 147, 151, 158, 159, 160, 163, 189, 204, 204, 215, 217, 219, 238, 240, 277, 277, 283, 291, 292, 317, 319, 334, 377, 379, 390, 390, 392, 397, 471, 472, 512, 548, 565, 579, 602, 609, 617, 669]}, "(0, ζ, 0)": {"ζ = 0": [0, 0, 0, 65, 66, 73, 79, 80, 82, 89, 96, 100, 101, 105, 110, 121, 150, 158, 160, 160, 161, 167, 188, 205, 207, 208, 216, 218, 238, 251, 279, 281, 287, 287, 296, 309, 319, 331, 377, 380, 389, 392, 393, 396, 473, 473, 509, 548, 567, 568, 603, 622, 634, 645], "ζ = 1/2*": [35, 44, 53, 66, 67, 75, 76, 78, 84, 87, 91, 101, 101, 104, 112, 119, 147, 155, 157, 158, 160, 167, 188, 204, 206, 211, 217, 219, 238, 246, 278, 278, 285, 289, 292, 316, 319, 331, 377, 379, 390, 390, 394, 396, 472, 473, 510, 548, 567, 572, 603, 619, 620, 660], "ζ = 1": [56, 60, 64, 66, 67, 76, 77, 81, 83, 87, 91, 101, 103, 108, 109, 111, 147, 151, 158, 159, 160, 163, 189, 204, 204, 215, 217, 219, 238, 240, 277, 277, 283, 291, 292, 317, 319, 334, 377, 379, 390, 390, 392, 397, 471, 472, 512, 548, 565, 579, 602, 609, 617, 669]}, "(0, 0, ζ)": {"ζ = 0": [0, 0, 0, 65, 66, 69, 79, 82, 84, 89, 99, 100, 103, 105, 110, 115, 150, 160, 160, 161, 161, 165, 180, 205, 207, 208, 218, 218, 238, 248, 279, 284, 286, 287, 296, 311, 318, 331, 380, 385, 386, 392, 396, 418, 470, 473, 508, 509, 567, 570, 603, 627, 634, 643], "ζ = 1/4*": [42, 50, 61, 62, 68, 68, 78, 88, 89, 93, 99, 104, 108, 116, 117, 120, 141, 151, 152, 162, 165, 169, 186, 191, 200, 208, 218, 225, 234, 238, 277, 284, 285, 291, 294, 308, 313, 324, 386, 388, 389, 394, 407, 425, 455, 461, 522, 530, 559, 567, 612, 622, 635, 636], "ζ = 1/2": [56, 56, 65, 65, 76, 76, 84, 84, 95, 95, 103, 103, 115, 115, 132, 132, 141, 141, 164, 164, 166, 166, 188, 188, 199, 199, 218, 218, 228, 228, 284, 284, 287, 287, 294, 294, 316, 316, 390, 390, 394, 394, 433, 433, 441, 441, 543, 543, 554, 554, 618, 618, 633, 633]}}, "density_of_states": {"bin_width_cm-1": 40, "percent_of_modes": [1, 11, 16, 7, 10, 9, 2, 12, 1, 8, 3, 3, 1, 4, 3, 6, 2]}, "mean_frequency_cm-1": 266, "mean_frequency_by_element_cm-1": {"Zn": 130, "P": 391, "S": 247}, "debye_temperature_of_the_mean_frequency_K": 511, "widest_gap_cm-1": 43, "branch_groups": [{"branches": 22, "range_cm-1": [0, 173], "kinetic_energy_percent": {"S": 68, "Zn": 21, "P": 10}}, {"branches": 8, "range_cm-1": [180, 251], "kinetic_energy_percent": {"S": 71, "P": 23}}, {"branches": 8, "range_cm-1": [276, 334], "kinetic_energy_percent": {"S": 82}}, {"branches": 8, "range_cm-1": [377, 473], "kinetic_energy_percent": {"S": 69, "P": 31}}, {"branches": 4, "range_cm-1": [508, 579], "kinetic_energy_percent": {"P": 56, "S": 44}}, {"branches": 4, "range_cm-1": [602, 669], "kinetic_energy_percent": {"P": 63, "S": 36}}], "zero_point_energy_meV_per_atom": 49.5, "vibrational_free_energy_meV_per_atom": {"50 K": 49, "100 K": 46, "200 K": 31, "298 K": 8, "600 K": -104, "1000 K": -309}, "vibrational_entropy_J_per_K_mol_atoms": {"50 K": 3.0, "100 K": 8.8, "200 K": 19.1, "298 K": 27.0, "600 K": 42.8, "1000 K": 55.2}, "isochoric_heat_capacity_J_per_K_mol_atoms": {"50 K": 5.6, "100 K": 11.5, "200 K": 18.1, "298 K": 21.1, "600 K": 23.8, "1000 K": 24.5}, "isochoric_specific_heat_at_298_K_J_per_g_K": 0.594, "mean_on_site_force_constant_N_per_m": {"Zn": 95, "P": 348, "S": 160}, "rms_displacement_along_one_axis_at_298_K_Å": {"Zn": 0.128, "P": 0.096, "S": 0.121}, "rms_displacement_along_one_axis_at_0_K_Å": {"Zn": 0.053, "P": 0.048, "S": 0.058}, "rms_displacement_by_axis_at_298_K_Å": {"Zn": {"a": 0.113, "b": 0.128, "c": 0.136}, "P": {"a": 0.095, "b": 0.097, "c": 0.096}, "S": {"a": 0.112, "b": 0.122, "c": 0.12}}}, "ground_state": {"method": "r²SCAN", "program": "dft", "energy_above_hull_meV_per_atom": 45, "magnetic_order": "none"}, "notes_on_the_results": {"notes": ["The zone's boundary is listed only where a wave doubles the cell. The softest mode there has 58% of its kinetic energy on S, 25% on Zn and 17% on P."]}, "run_times": {"this_property": ["r²SCAN single point, 125 runs: from 7 s (18 atoms, 64 k-points) to 23 s (36 atoms, 32 k-points) on 16 vCPUs, summing to 34 min.", "r²SCAN DFPT permittivity and Born charges with their ground state (18 atoms, 45 k-points, further k-points of its own for the field's response): 20 s on 16 vCPUs (AMD EPYC).", "phonopy, phonon spectrum and thermal properties from given force constants (18 atoms): 4 s on 4 vCPUs (AMD EPYC).", "phonopy, phonon density of states from given force constants (18 atoms): 2 s on 4 vCPUs (AMD EPYC).", "phonopy, phonon dispersion from given force constants (18 atoms): 2 s on 4 vCPUs (AMD EPYC).", "Together these used 9.1 vCPU-hours."]}}